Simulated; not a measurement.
{"formula": "LiMnP2O7", "space_group": "C2", "property": "effective masses", "method": {"name": "r²SCAN+U without spin–orbit coupling or phonons, as the bare bands' conductivity masses, averaged over each edge's carriers at 300 K", "program": "The DFT code and BoltzTraP2 26.3.1"}, "notes": ["A carrier's mass is the harmonic mean over directions.", "The distance to the next band is the least at one k-point, among the states within 0.1 eV of the edge.", "The moments are held in their order, which a real crystal may have lost at 300 K. Another order, even of nearly the same energy, can halve or double a heavy mass.", "Values are capped at 50 mₑ. A heavier mass is only rough, and the interpolation's noise can make it far too light.", "These masses can depend strongly on the U, and with the same U two codes differed by a quarter in one of our tests. Real carriers in such a crystal may hop as small polarons, which are left out.", "The remaining notes are on the crystal's structure and ground state.", "In our tests on oxides, the gap in r²SCAN with a U missed measured ones by 0.5 eV on average, and was about as often too wide as too narrow.", "r²SCAN+U can choose the wrong magnetic order, or give one to a crystal that really has none."], "caution": "Some of these results are doubtful; see the notes after them.", "values": {"electron_mass_mₑ": 1.0, "electron_masses_by_direction_mₑ": {"at 25° from the normal to the ab plane": 0.58, "along b": 0.78, "at 3° from [10−1]": "over 50"}, "electron_density_of_states_mass_mₑ": 2.7, "effective_density_of_conduction_states_at_300_K_per_cm3": 1.1e+20, "distance_to_the_next_conduction_band_of_its_spin_eV": 2.53, "hole_mass_mₑ": 6.4, "hole_masses_by_direction_mₑ": {"at 23° from [101]": 4.5, "along b": 4.8, "along [10−1]": 24}, "hole_density_of_states_mass_mₑ": 8.8, "effective_density_of_valence_states_at_300_K_per_cm3": 6.5e+20, "distance_to_the_next_valence_band_of_its_spin_eV": 0.43}, "structure": {"cell": {"a": 6.713, "b": 8.026, "c": 4.542, "beta": 107.37}, "sites": [["Li", "2a", 0, 0, 0], ["Mn", "2a", 0, 0.3771, 0], ["P", "4c", 0.1994, 0.7128, 0.4083], ["O", "2b", 0, 0.7751, 0.5], ["O", "4c", 0.1251, 0.1981, 0.284], ["O", "4c", 0.1623, 0.5395, 0.2693], ["O", "4c", 0.2315, 0.8438, 0.1901]], "relaxed_in": "r²SCAN+U (U = 1.7 eV on Mn)", "starting_structure": "a calculated one from the Materials Project"}, "ground_state": {"method": "r²SCAN+U", "program": "dft", "energy_above_hull_meV_per_atom": 0, "magnetic_order": "antiferromagnetic"}, "notes_on_the_results": {"notes": ["Electrons: 0.58 mₑ at 25° from the normal to the ab plane, 0.78 along b and 48000 at 3° from [10−1], with a harmonic mean of 1.00. Their density-of-states mass, with all bands and valleys, is 2.75 mₑ. At the edge's own wavevector, the next band of its spin lies 2.63 eV higher. Among the states within 0.1 eV of the edge, that vertical distance falls to about 2.53 eV.", "The gap of these bands, 1.35 eV, is well under HSE06's, 2.96, but HSE06 can overstate the gaps of such compounds, so either may be the nearer.", "The magnetic cell is twice as large as the crystal's primitive cell. That folds the bands, so the next band can be the same one, brought from another wavevector."], "on_the_method": {"known_error": "We have no test on magnets or on bands as narrow as its holes', whose masses depend strongly on the functional and the U, and whose real carriers often hop as small polarons."}}, "run_times": {"this_property": ["r²SCAN+U single point with band energies, 6 runs (22 atoms, 192 k-points, spin-polarised): from 29 s (bands at 2 k-points) to 74 s (bands at 320 k-points) on 16 vCPUs, summing to 4.6 min.", "BoltzTraP2, band interpolation and Boltzmann transport (22 atoms, 4 bands, 582 irreducible k-points): 8 s on 4 vCPUs (AMD EPYC).", "Together these used 74 vCPU-minutes."]}}